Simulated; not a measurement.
{"material": "amorphous La₀.₈Zr₀.₂O₁.₆ on monolayer MoTe₂", "family": "amorphous insulators on monolayer channels", "design": {"channel": "MoTe2", "host": "La", "guest": "Zr", "share": 0.2, "nitrogen": 0}, "what": "one periodic stack of amorphous La₀.₈Zr₀.₂O₁.₆ and monolayer MoTe₂, with two interfaces", "formula": "La40Mo12Zr10H8O84Te24", "method": "A stack is periodic, with one perfect trigonal prismatic sheet of 12 formula units between the two faces of a film of the insulator. The film was melted and quenched alone by the learned potential PET-MAD, with every mass set to 25 u, and four hydrogens on each face, which extra anions balance (two H₂O in an oxide). Restraints kept it within 21 Å, the anions apart, and each hydrogen on an anion near its face. That potential, with D3's dispersion, laid the sheet on the film and set the stack's height. Then r²SCAN+rVV10 relaxed its atoms for up to about eight steps at Γ, and r²SCAN at one other k-point lined up the sheet and the film's middle by the potentials at their atoms. The insulator's edges are medians over 6 cells of the glass alone, which PET-MAD quenched and r²SCAN relaxed. They are from PBE0 with 1/ε∞ of exact exchange, in one snapshot of PET-MAD's zero-point and 300 K vibrations. The sheet is cut from the 2H crystal, as r²SCAN+rVV10 relaxes that. Its edges are the free sheet's in HSE06, each moved as spin–orbit coupling moves r²SCAN's. The code is our DFT code, but for the crystal, the spin–orbit shifts and the glass's ε∞, which are VASP's.", "check_against_measurements": {"summary": "This method failed its check, against 20 barriers for holes by photoemission on MoS₂ and WS₂ of one or more layers. A change of insulator was 1.31 eV off (root mean square), where 0.5 was allowed and predicting no change gives 1.28. The values were 1.0 eV off, and the worst, one each of TiO₂ and ZnO, 2.5 eV. Three changes of channel on silica were 0.95 eV off, against 0.57. Six conduction edges by internal photoemission were from 0.4 eV too low to 1.4 eV too high. These figures are from before hydrogen was tethered to the anions in the melt. The channel's gap, which the barrier for electrons subtracts, is unchecked, as are the density, the permittivity and the bonds.", "properties": {}}, "caveats": ["The barriers rest on the dipoles of the film's faces, which the potential and the assumed amount of hydrogen set, and the standard errors leave that out. The potential feels no long-range field, and nothing keeps a film unpolarised. So a stack's barriers are for the film's middle, between faces whose own can differ by 2 eV. An insulator that is grown on a sheet may meet it quite differently, and its screening of the sheet's gap isn't included.", "A stack has a gap if r²SCAN gives it over 0.3 eV at its one k-point. The others are averaged in, and the mean is unsound if they are the majority.", "By our own rule, a cell is partly crystallised if its cations' strongest Bragg peak is over half a perfect crystal's. Glassy ones have 0.15 to 0.4 of it, and some lie between.", "The hybrid's gaps of these glasses can miss those of real films by about 2 eV either way. Silica's is 9.9 eV against a measured 8.9 (Afanas'ev and Stesmans, 2000).", "The quick quench leaves defects in some films, such as molecules of water, or silicon with under four anions."], "this_stack": {"electron_barrier_ev": 3.611, "hole_barrier_ev": 0.491, "r2scan_gap_at_one_k_point_ev": 0.844}, "mean_of_all_stacks": {"electron_barrier_ev": 3.114, "hole_barrier_ev": 0.988, "percent_with_a_gap": 100.0}, "partly_crystallised": false, "strongest_bragg_peak_of_the_cations": 0.247, "closest_pair_across_without_hydrogen": {"atoms": "Te–O", "angstrom": 2.97}, "hydrogens_on_no_anion": 0, "oxygens_with_two_or_more_hydrogens": 0, "quench_ps": 15.3, "structure_from_learned_potential": {"lattice_angstrom": [[12.271, 0.0, 0.0], [-6.135, 10.627, 0.0], [0.0, 0.0, 25.727]], "sites_fractional": [["Mo", 0.1623, 0.6399, 0.0673], ["Te", 0.8251, 0.3033, 0.9951], ["Te", 0.827, 0.3069, 0.1345], ["Mo", 0.3253, 0.9723, 0.0679], ["Te", 0.9954, 0.6419, 0.9977], ["Te", 0.9909, 0.637, 0.1333], ["Mo", 0.1617, 0.1367, 0.0668], ["Te", 0.8264, 0.8055, 0.9969], ["Te", 0.8262, 0.8053, 0.1368], ["Mo", 0.3269, 0.4748, 0.0684], ["Te", 0.9917, 0.1379, 0.9982], ["Te", 0.9946, 0.1399, 0.1339], ["Mo", 0.495, 0.8061, 0.0687], ["Te", 0.1605, 0.474, 0.9975], ["Te", 0.1583, 0.4721, 0.1379], ["Mo", 0.4954, 0.3064, 0.0663], ["Te", 0.1612, 0.9705, 0.9964], ["Te", 0.1598, 0.972, 0.1386], ["Mo", 0.6595, 0.6385, 0.0667], ["Te", 0.3286, 0.3078, 0.9993], ["Te", 0.3277, 0.3054, 0.1368], ["Mo", 0.8235, 0.9703, 0.0669], ["Te", 0.4925, 0.6396, 0.9978], ["Te", 0.4952, 0.6388, 0.1384], ["Mo", 0.6607, 0.1382, 0.0664], ["Te", 0.3289, 0.8068, 0.9991], ["Te", 0.3263, 0.8056, 0.1379], ["Mo", 0.8249, 0.47, 0.0644], ["Te", 0.4928, 0.1377, 0.997], ["Te", 0.4944, 0.1394, 0.1359], ["Mo", 0.9948, 0.8096, 0.0672], ["Te", 0.6595, 0.4725, 0.9952], ["Te", 0.6622, 0.4714, 0.1346], ["Mo", 0.9933, 0.3082, 0.0659], ["Te", 0.6579, 0.97, 0.9968], ["Te", 0.6619, 0.9744, 0.138], ["O", 0.3896, 0.3447, 0.2915], ["O", 0.5393, 0.7899, 0.6649], ["Zr", 0.1387, 0.219, 0.5129], ["O", 0.8403, 0.9423, 0.4173], ["La", 0.6613, 0.7879, 0.729], ["La", 0.8048, 0.9301, 0.3289], ["La", 0.5509, 0.4427, 0.6457], ["O", 0.2291, 0.5578, 0.8447], ["O", 0.0761, 0.1474, 0.6788], ["La", 0.7393, 0.0279, 0.4727], ["Zr", 0.4962, 0.1546, 0.7184], ["La", 0.2777, 0.1248, 0.8239], ["O", 0.0858, 0.1036, 0.7898], ["O", 0.7358, 0.6169, 0.6062], ["La", 0.2036, 0.7443, 0.576], ["O", 0.8711, 0.4898, 0.5007], ["La", 0.1657, 0.9103, 0.3096], ["La", 0.52, 0.4699, 0.7945], ["O", 0.6012, 0.1436, 0.2744], ["O", 0.3262, 0.7529, 0.7608], ["La", 0.8506, 0.5797, 0.3175], ["O", 0.9409, 0.1195, 0.2615], ["O", 0.5899, 0.865, 0.4038], ["La", 0.19, 0.3363, 0.7327], ["O", 0.7891, 0.2374, 0.4528], ["O", 0.6867, 0.6075, 0.7191], ["La", 0.5144, 0.582, 0.31], ["O", 0.4654, 0.6704, 0.4777], ["La", 0.8931, 0.043, 0.5965], ["La", 0.6497, 0.207, 0.5999], ["O", 0.4887, 0.2364, 0.4583], ["La", 0.2817, 0.4966, 0.4281], ["O", 0.1564, 0.1542, 0.8928], ["O", 0.078, 0.4712, 0.449], ["O", 0.0573, 0.2578, 0.5759], ["O", 0.0754, 0.7262, 0.3563], ["O", 0.79, 0.1615, 0.5624], ["O", 0.8913, 0.4896, 0.8886], ["La", 0.9341, 0.0833, 0.8528], ["La", 0.5276, 0.9738, 0.3326], ["O", 0.0057, 0.2149, 0.4633], ["O", 0.1618, 0.8854, 0.8427], ["La", 0.4549, 0.3733, 0.5132], ["O", 0.3401, 0.6699, 0.6016], ["O", 0.5719, 0.098, 0.7857], ["O", 0.9959, 0.6184, 0.6879], ["O", 0.4348, 0.9648, 0.4117], ["O", 0.8326, 0.9004, 0.6749], ["O", 0.9908, 0.6366, 0.7949], ["O", 0.799, 0.3445, 0.7923], ["La", 0.822, 0.2403, 0.2666], ["O", 0.2205, 0.9519, 0.5554], ["O", 0.629, 0.3792, 0.5686], ["La", 0.2609, 0.4427, 0.6015], ["O", 0.4842, 0.2836, 0.8463], ["Zr", 0.0242, 0.8741, 0.5283], ["O", 0.9853, 0.7065, 0.5685], ["O", 0.6538, 0.5181, 0.4776], ["O", 0.0297, 0.3868, 0.3028], ["O", 0.6634, 0.5546, 0.2581], ["O", 0.579, 0.3388, 0.7324], ["O", 0.2626, 0.0615, 0.3727], ["Zr", 0.428, 0.81, 0.4488], ["O", 0.4626, 0.5028, 0.3947], ["O", 0.454, 0.5681, 0.8554], ["Zr", 0.98, 0.0105, 0.7277], ["O", 0.317, 0.0518, 0.7421], ["La", 0.3869, 0.2806, 0.379], ["O", 0.2648, 0.4124, 0.5094], ["O", 0.5274, 0.9139, 0.512], ["Zr", 0.0151, 0.474, 0.6666], ["O", 0.5885, 0.8394, 0.8073], ["O", 0.0386, 0.6962, 0.2604], ["O", 0.8868, 0.4769, 0.3834], ["O", 0.8493, 0.7407, 0.4975], ["O", 0.2527, 0.1982, 0.4605], ["O", 0.2796, 0.2365, 0.57], ["O", 0.475, 0.5228, 0.582], ["La", 0.8018, 0.5076, 0.7422], ["O", 0.7441, 0.9005, 0.5427], ["La", 0.2557, 0.3968, 0.8816], ["Zr", 0.7869, 0.574, 0.5365], ["O", 0.0108, 0.0303, 0.5162], ["O", 0.3416, 0.3706, 0.6745], ["La", 0.2358, 0.0898, 0.6277], ["O", 0.7202, 0.7027, 0.3525], ["La", 0.793, 0.1951, 0.735], ["La", 0.9542, 0.3532, 0.5228], ["Zr", 0.4, 0.6789, 0.815], ["La", 0.7013, 0.361, 0.4328], ["O", 0.1002, 0.8925, 0.4565], ["La", 0.0615, 0.0461, 0.4108], ["La", 0.6848, 0.3308, 0.8653], ["O", 0.018, 0.9373, 0.6057], ["O", 0.0481, 0.2973, 0.8522], ["O", 0.2086, 0.5214, 0.6838], ["La", 0.065, 0.6516, 0.437], ["La", 0.3223, 0.02, 0.4656], ["O", 0.7408, 0.0962, 0.8685], ["La", 0.9089, 0.752, 0.65], ["O", 0.8257, 0.3495, 0.6615], ["La", 0.1779, 0.3227, 0.2835], ["O", 0.4377, 0.6132, 0.75], ["Zr", 0.5836, 0.9848, 0.8357], ["O", 0.286, 0.6746, 0.3937], ["O", 0.5888, 0.8209, 0.2855], ["O", 0.2571, 0.7755, 0.488], ["O", 0.7861, 0.1216, 0.3421], ["O", 0.3093, 0.5372, 0.2919], ["La", 0.9152, 0.6841, 0.8648], ["La", 0.6742, 0.7108, 0.4371], ["O", 0.1653, 0.2858, 0.3688], ["La", 0.0134, 0.459, 0.8273], ["La", 0.204, 0.6456, 0.3067], ["Zr", 0.3553, 0.7061, 0.6846], ["La", 0.1699, 0.8094, 0.7477], ["O", 0.0032, 0.3636, 0.7332], ["La", 0.9565, 0.3055, 0.3889], ["O", 0.6169, 0.112, 0.6809], ["O", 0.7884, 0.4092, 0.2639], ["O", 0.4588, 0.1897, 0.645], ["O", 0.0313, 0.8791, 0.7224], ["O", 0.3264, 0.857, 0.2959], ["O", 0.8465, 0.8392, 0.842], ["O", 0.8416, 0.0381, 0.7641], ["O", 0.2672, 0.8037, 0.6656], ["La", 0.5437, 0.7498, 0.5663], ["La", 0.5714, 0.3143, 0.2656], ["O", 0.4127, 0.8537, 0.8692], ["O", 0.0714, 0.5027, 0.5929], ["O", 0.3025, 0.3319, 0.8044], ["O", 0.0046, 0.9531, 0.3288], ["O", 0.6056, 0.3658, 0.351], ["O", 0.7239, 0.5258, 0.8271], ["H", 0.957, 0.0801, 0.2325], ["H", 0.5733, 0.8253, 0.2491], ["H", 0.0237, 0.6792, 0.2237], ["H", 0.6924, 0.5891, 0.224], ["H", 0.2169, 0.8646, 0.8617], ["H", 0.3853, 0.8327, 0.9049], ["H", 0.7572, 0.8033, 0.848], ["H", 0.161, 0.1219, 0.9263]]}, "structure_after_r2scan": {"lattice_angstrom": [[12.271, 0.0, 0.0], [-6.135, 10.627, 0.0], [0.0, 0.0, 25.727]], "sites_fractional": [["Mo", 0.1086, 0.5936, 0.0682], ["Te", 0.7751, 0.2592, 0.9963], ["Te", 0.775, 0.2598, 0.1345], ["Mo", 0.2765, 0.9283, 0.0684], ["Te", 0.9453, 0.5973, 0.9974], ["Te", 0.9393, 0.591, 0.1367], ["Mo", 0.108, 0.0923, 0.0673], ["Te", 0.7747, 0.7574, 0.9976], ["Te", 0.7745, 0.7611, 0.1368], ["Mo", 0.2769, 0.4308, 0.0701], ["Te", 0.9417, 0.0916, 0.9968], ["Te", 0.9393, 0.0898, 0.1358], ["Mo", 0.4429, 0.7596, 0.0687], ["Te", 0.1106, 0.4288, 0.9984], ["Te", 0.1059, 0.4254, 0.1387], ["Mo", 0.4455, 0.2594, 0.0676], ["Te", 0.1095, 0.9258, 0.9982], ["Te", 0.1095, 0.928, 0.1387], ["Mo", 0.6071, 0.5916, 0.0676], ["Te", 0.2794, 0.2649, 0.0011], ["Te", 0.2764, 0.2594, 0.1379], ["Mo", 0.7727, 0.9254, 0.0659], ["Te", 0.4414, 0.5939, 0.9985], ["Te", 0.4448, 0.5949, 0.1399], ["Mo", 0.6064, 0.0909, 0.0666], ["Te", 0.2761, 0.7605, 0.9992], ["Te", 0.2753, 0.76, 0.1387], ["Mo", 0.7768, 0.4285, 0.0655], ["Te", 0.4413, 0.0926, 0.9967], ["Te", 0.444, 0.0933, 0.1385], ["Mo", 0.9434, 0.7615, 0.0685], ["Te", 0.6088, 0.4267, 0.9961], ["Te", 0.6115, 0.4268, 0.1358], ["Mo", 0.9432, 0.2588, 0.0663], ["Te", 0.6056, 0.924, 0.9966], ["Te", 0.6098, 0.9282, 0.1376], ["O", 0.4083, 0.3592, 0.2891], ["O", 0.5501, 0.805, 0.6662], ["Zr", 0.1562, 0.2337, 0.5131], ["O", 0.8558, 0.9518, 0.4181], ["La", 0.6712, 0.7973, 0.7283], ["La", 0.808, 0.9349, 0.3324], ["La", 0.5618, 0.4509, 0.6451], ["O", 0.2388, 0.5642, 0.8474], ["O", 0.0862, 0.1572, 0.6779], ["La", 0.753, 0.0409, 0.4731], ["Zr", 0.5064, 0.1625, 0.7189], ["La", 0.281, 0.1303, 0.8222], ["O", 0.0942, 0.1178, 0.7883], ["O", 0.754, 0.6198, 0.6084], ["La", 0.2195, 0.7597, 0.5747], ["O", 0.8887, 0.5038, 0.5], ["La", 0.1726, 0.9219, 0.3098], ["La", 0.5285, 0.4792, 0.7931], ["O", 0.621, 0.1565, 0.2709], ["O", 0.3368, 0.7626, 0.7622], ["La", 0.8608, 0.5896, 0.3185], ["O", 0.989, 0.1727, 0.2459], ["O", 0.6054, 0.8763, 0.3995], ["La", 0.2008, 0.3455, 0.7322], ["O", 0.8061, 0.2506, 0.4523], ["O", 0.6923, 0.6137, 0.7207], ["La", 0.5308, 0.5942, 0.309], ["O", 0.4838, 0.685, 0.4764], ["La", 0.9095, 0.0561, 0.5959], ["La", 0.6685, 0.225, 0.6011], ["O", 0.5037, 0.2504, 0.4555], ["La", 0.2971, 0.509, 0.4286], ["O", 0.1524, 0.1471, 0.8939], ["O", 0.0942, 0.487, 0.4484], ["O", 0.0734, 0.27, 0.5759], ["O", 0.0822, 0.739, 0.3556], ["O", 0.8048, 0.1743, 0.5623], ["O", 0.8947, 0.4894, 0.8902], ["La", 0.9404, 0.0902, 0.8516], ["La", 0.5369, 0.9826, 0.3291], ["O", 0.0257, 0.2303, 0.4622], ["O", 0.1747, 0.8951, 0.8441], ["La", 0.4713, 0.3892, 0.5118], ["O", 0.353, 0.6837, 0.6024], ["O", 0.5829, 0.1114, 0.7886], ["O", 0.0121, 0.6321, 0.6892], ["O", 0.4518, 0.9782, 0.4095], ["O", 0.843, 0.911, 0.6736], ["O", 0.0005, 0.6422, 0.7963], ["O", 0.8125, 0.3534, 0.7904], ["La", 0.8458, 0.2592, 0.2663], ["O", 0.2365, 0.9663, 0.5543], ["O", 0.6438, 0.3896, 0.5663], ["La", 0.2757, 0.4561, 0.602], ["O", 0.485, 0.2842, 0.8488], ["Zr", 0.0404, 0.8888, 0.5276], ["O", 0.003, 0.7201, 0.5674], ["O", 0.6718, 0.5313, 0.477], ["O", 0.0521, 0.4125, 0.303], ["O", 0.671, 0.5631, 0.2512], ["O", 0.5891, 0.3449, 0.7358], ["O", 0.2736, 0.0748, 0.3712], ["Zr", 0.4439, 0.8228, 0.446], ["O", 0.4791, 0.5161, 0.3935], ["O", 0.4641, 0.5761, 0.857], ["Zr", 0.9886, 0.0196, 0.7265], ["O", 0.3245, 0.0611, 0.7409], ["La", 0.4041, 0.2952, 0.3781], ["O", 0.2775, 0.4279, 0.5105], ["O", 0.542, 0.9258, 0.5094], ["Zr", 0.0298, 0.4875, 0.6671], ["O", 0.597, 0.8462, 0.8088], ["O", 0.046, 0.7107, 0.2573], ["O", 0.902, 0.487, 0.3821], ["O", 0.8644, 0.7536, 0.4987], ["O", 0.2702, 0.2173, 0.4592], ["O", 0.2991, 0.2535, 0.5695], ["O", 0.4918, 0.5385, 0.5826], ["La", 0.8128, 0.5168, 0.7402], ["O", 0.7574, 0.9118, 0.542], ["La", 0.2651, 0.4021, 0.8817], ["Zr", 0.8042, 0.5862, 0.5366], ["O", 0.0278, 0.0459, 0.5169], ["O", 0.354, 0.379, 0.6752], ["La", 0.2513, 0.1058, 0.628], ["O", 0.7395, 0.7137, 0.3512], ["La", 0.8048, 0.2034, 0.7337], ["La", 0.9718, 0.3667, 0.5224], ["Zr", 0.4092, 0.6856, 0.8155], ["La", 0.717, 0.3734, 0.4336], ["O", 0.1139, 0.9079, 0.4553], ["La", 0.0778, 0.0664, 0.4095], ["La", 0.6868, 0.3289, 0.8591], ["O", 0.0346, 0.9498, 0.606], ["O", 0.0553, 0.3045, 0.8565], ["O", 0.2205, 0.5336, 0.6845], ["La", 0.0765, 0.6646, 0.4376], ["La", 0.3369, 0.0323, 0.4639], ["O", 0.741, 0.0978, 0.8729], ["La", 0.925, 0.7644, 0.6492], ["O", 0.8379, 0.3665, 0.6646], ["La", 0.1993, 0.3432, 0.2831], ["O", 0.4478, 0.6206, 0.7511], ["Zr", 0.5886, 0.99, 0.8368], ["O", 0.3046, 0.6881, 0.391], ["O", 0.6014, 0.8311, 0.2826], ["O", 0.2735, 0.7893, 0.4856], ["O", 0.8083, 0.135, 0.3386], ["O", 0.3301, 0.5599, 0.284], ["La", 0.9196, 0.6865, 0.864], ["La", 0.689, 0.7211, 0.4381], ["O", 0.1873, 0.307, 0.3684], ["La", 0.0234, 0.4654, 0.8272], ["La", 0.2143, 0.6558, 0.307], ["Zr", 0.3659, 0.7191, 0.6846], ["La", 0.1794, 0.8185, 0.7477], ["O", 0.0155, 0.3722, 0.7336], ["La", 0.9733, 0.3216, 0.3887], ["O", 0.6283, 0.1212, 0.682], ["O", 0.8059, 0.4245, 0.2586], ["O", 0.4732, 0.2029, 0.6459], ["O", 0.0327, 0.8833, 0.7267], ["O", 0.3351, 0.8721, 0.2932], ["O", 0.8583, 0.8525, 0.8585], ["O", 0.8469, 0.0397, 0.7646], ["O", 0.2792, 0.8172, 0.6659], ["La", 0.5561, 0.7648, 0.5656], ["La", 0.5892, 0.3273, 0.265], ["O", 0.419, 0.8575, 0.8709], ["O", 0.0832, 0.5151, 0.5936], ["O", 0.3102, 0.3408, 0.8059], ["O", 0.0191, 0.9912, 0.3216], ["O", 0.6291, 0.3863, 0.3484], ["O", 0.732, 0.5322, 0.827], ["H", 0.9944, 0.0992, 0.2553], ["H", 0.5749, 0.8283, 0.2471], ["H", 0.0225, 0.6819, 0.2221], ["H", 0.7294, 0.6249, 0.2273], ["H", 0.2321, 0.8733, 0.8607], ["H", 0.3815, 0.8294, 0.9047], ["H", 0.768, 0.8182, 0.8584], ["H", 0.1483, 0.0919, 0.9214]]}, "definitions": "The barrier for holes is the channel's valence edge less the insulator's, and that for electrons is the insulator's conduction edge less the channel's. By our own rule, the glass's valence edge passes over one filled level for every 20 anions, which in oxides usually puts it 0.2 to 0.7 eV under the highest, and with nitrogen can put it further. Its conduction edge passes over up to as many empty levels that are spread over fewer than ten atoms.", "run_times": ["r²SCAN and HSE06 on the channel in our DFT code, 2 runs (3 to 12 atoms): 17 to 235 s each on 16 vCPUs (AMD EPYC, Intel Xeon).", "melt, quench and vibrations of the glass with PET-MAD, 6 runs (91 atoms): 1,679 to 1,784 s each on 4 vCPUs (AMD EPYC).", "r²SCAN relaxation of the glass in our DFT code, 6 runs (91 atoms): 136 to 759 s each on 16 vCPUs (AMD EPYC, Intel Xeon).", "levels of the glass in our DFT code, once with HSE06 and twice with dielectric-dependent PBE0, 6 runs (91 atoms): 269 to 463 s each on 16 vCPUs (AMD EPYC, Intel Xeon).", "melt and quench of the film with PET-MAD, 16 runs (142 atoms): 1,518 to 3,290 s each on 4 vCPUs (AMD EPYC).", "relaxation of the sheet on the film with PET-MAD and D3, 16 runs (178 atoms): 499 to 739 s each on 4 vCPUs (AMD EPYC).", "r²SCAN+rVV10 relaxation of the stack in our DFT code, 16 runs (178 atoms): 115 to 653 s each on 16 vCPUs (AMD EPYC, Intel Xeon)."]}